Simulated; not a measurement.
{"formula": "SrLaTa2O3N3", "space_group": "P1", "property": "Seebeck coefficient against doping and temperature", "of": {"carriers": "electrons"}, "method": {"name": "Boltzmann equation at a constant relaxation time, on r²SCAN's bands with spin–orbit coupling", "program": "The DFT code and BoltzTraP2 26.3.1", "known_error": "In our only tests with gaps over 1 eV in r²SCAN, on three oxides and TiCoSb, whose gaps reach 2.2 eV, it fell short of all 14 measured coefficients, typically by a third. Our checks add no k-points between the lines that a note describes, so a value can occasionally be off by several times what they show, above all where many bands cross near an edge, as in a supercell."}, "notes": ["Each mass is that of one parabolic band with as many electrons and the same conductivity or Seebeck coefficient.", "The values without an axis are for grains of all orientations side by side. In so low a symmetry the axes are the conductivity's principal ones, which are found anew at each doping and temperature.", "While one sign of carrier conducts, the coefficient depends on how the relaxation time changes with energy, and not on its length. The second set of values has scattering in proportion to the density of states, which in doped crystals missed measurements by more, nearly always falling short, and sometimes had the wrong sign.", "Doping only moves the Fermi level in the static crystal's bands, which is crude at 10²¹ per cm³. Phonon drag and polarons are left out, and whether the crystal can be so doped or so heated isn't calculated.", "The remaining notes are on the crystal's structure and ground state.", "The gap in r²SCAN is typically 20 to 30% too narrow, by our tests."], "structure": {"cell": {"a": 5.646, "b": 5.652, "c": 8.292, "alpha": 89.95, "beta": 89.92, "gamma": 89.09}, "sites": [["Sr", "1a", 0, 0, 0], ["Sr", "1a", 0.5019, 0.5237, 0.4972], ["La", "1a", 0.505, 0.4974, 0.9989], ["La", "1a", 1.0023, 0.0331, 0.5009], ["Ta", "1a", 0.0063, 0.5191, 0.755], ["Ta", "1a", 0.4925, 0, 0.7563], ["Ta", "1a", 0.505, 0.0224, 0.2557], ["Ta", "1a", 0.9945, 0.5061, 0.2555], ["O", "1a", 0.1999, 0.2154, 0.7583], ["O", "1a", 0.214, 0.2238, 0.2126], ["O", "1a", 0.2932, 0.7127, 0.2142], ["O", "1a", 0.7055, 0.2941, 0.7195], ["O", "1a", 0.786, 0.8013, 0.7069], ["O", "1a", 0.7949, 0.8043, 0.2647], ["N", "1a", 0.0307, 0.4905, 0.4858], ["N", "1a", 0.2871, 0.7149, 0.7561], ["N", "1a", 0.4413, 0.0126, 0.4845], ["N", "1a", 0.53, 0.0046, 0.9855], ["N", "1a", 0.7158, 0.2934, 0.2516], ["N", "1a", 0.9438, 0.5239, 0.985]], "relaxed_in": "r²SCAN", "starting_structure": "a calculated one from the Materials Project"}, "values": {"net_doping_per_cm3": [1e+18, 1e+19, 1e+20, 1e+21], "seebeck_coefficient_microvolt_per_K": {"300 K": [-491, -296, -127, -33], "600 K": [-592, -395, -208, -69], "900 K": [-649, -453, -261, -103]}, "seebeck_coefficient_with_scattering_by_density_of_states_microvolt_per_K": {"300 K": [-435, -242, -84, -17], "600 K": [-529, -332, -150, -34], "900 K": [-585, -388, -198, -53]}, "seebeck_coefficient_by_axis_microvolt_per_K": {"best conducting": {"300 K": [-490, -295, -126, -30], "600 K": [-590, -393, -206, -61], "900 K": [-644, -448, -255, -90]}, "second": {"300 K": [-497, -302, -130, -33], "600 K": [-596, -399, -211, -67], "900 K": [-653, -455, -262, -98]}, "third": {"300 K": [-462, -266, -98, -75], "600 K": [-575, -379, -206, -161], "900 K": [-684, -508, -330, -221]}}, "conductivity_over_relaxation_time_1e18_per_ohm_m_s": {"300 K": [0.042, 0.42, 4.1, 36], "600 K": [0.04, 0.4, 4.0, 35], "900 K": [0.039, 0.38, 3.8, 34]}, "conductivity_over_relaxation_time_by_axis_1e18_per_ohm_m_s": {"best conducting": {"300 K": [0.072, 0.72, 7.1, 59], "600 K": [0.069, 0.69, 6.8, 57], "900 K": [0.065, 0.65, 6.4, 53]}, "second": {"300 K": [0.046, 0.47, 4.8, 43], "600 K": [0.047, 0.47, 4.7, 42], "900 K": [0.045, 0.45, 4.5, 40]}, "third": {"300 K": [0.0066, 0.064, 0.5, 4.2], "600 K": [0.0051, 0.05, 0.45, 5.6], "900 K": [0.0052, 0.052, 0.51, 7.7]}}, "undoped_seebeck_coefficient_microvolt_per_K": {"900 K": -325}, "undoped_seebeck_coefficient_with_scattering_by_density_of_states_microvolt_per_K": {"900 K": -658}, "undoped_seebeck_coefficient_by_axis_microvolt_per_K": {"best conducting": {"900 K": -373}, "second": {"900 K": -870}, "third": {"900 K": 638}}, "undoped_conductivity_over_relaxation_time_1e18_per_ohm_m_s": {"900 K": 0.0025}, "undoped_conductivity_over_relaxation_time_by_axis_1e18_per_ohm_m_s": {"best conducting": {"900 K": 0.004}, "second": {"900 K": 0.0021}, "third": {"900 K": 0.0014}}, "undoped_carriers_of_each_sign_per_cm3": {"900 K": 4.5e+16}, "fermi_level_above_the_conduction_band_bottom_eV": {"300 K": [-0.08, -0.02, 0.07, 0.31], "600 K": [-0.22, -0.1, 0.04, 0.3], "900 K": [-0.38, -0.2, -0.01, 0.28]}, "conductivity_mass_in_electron_masses": {"300 K": [0.68, 0.68, 0.69, 0.79], "600 K": [0.7, 0.7, 0.71, 0.81], "900 K": [0.73, 0.73, 0.74, 0.84]}, "seebeck_mass_in_electron_masses": {"300 K": [0.98, 0.99, 1.0, 1.1], "600 K": [1.1, 1.1, 1.1, 1.2], "900 K": [1.1, 1.1, 1.2, 1.2]}, "highest_power_factor_over_relaxation_time_1e10_W_per_m_K2_s": {"300 K": 6.8, "600 K": 21, "900 K": 37}, "doping_at_that_power_factor_per_cm3": {"300 K": 3e+20, "600 K": 3e+20, "900 K": 6e+20}, "seebeck_coefficient_at_that_power_factor_microvolt_per_K": {"300 K": -71, "600 K": -125, "900 K": -136}, "with_a_coefficient_of_at_least_100_microvolt_per_K": {"highest_power_factor_over_relaxation_time_1e10_W_per_m_K2_s": {"300 K": 6.6}, "doping_at_that_power_factor_per_cm3": {"300 K": 2e+20}, "seebeck_coefficient_at_that_power_factor_microvolt_per_K": {"300 K": -103}}, "gap_of_these_bands_eV": 1.37}, "ground_state": {"method": "r²SCAN", "program": "dft", "energy_above_hull_meV_per_atom": 44, "magnetic_order": "none"}, "notes_on_the_results": {"notes": ["The bands have a gap of 1.37 eV, against a gap of 1.42 eV without spin–orbit coupling. r²SCAN puts empty f bands too low and filled ones too high, so these results would be unreliable if the narrow f bands of La lay near a band edge, which this calculation doesn't tell.", "Within 0.3 eV of their bottom, the conduction bands have minima at Γ (one valley) and at the zone-boundary point k = (0, 0, 0.5) (one valley, 0.13 eV higher). Here k is in the reciprocal axes of the conventional cell. Valleys with a barrier of under 15 meV between them count as one. Where two bands cross, the interpolation can make the crossing look like a valley.", "The sums count the calculated bands' states within 1.2 eV of the band edges, with BoltzTraP2's limit on the Fermi function's argument (fd._FD_XMAX) set to 60. For the second set, our script finds the mean squared velocity at each energy in bins of 0.005 meV, on up to eight randomly shifted k-meshes.", "BoltzTraP2 interpolated the bands from 1,646 k-points that symmetry leaves distinct, and misses further points near the edges by about 1 meV. The crystal's lattice planes lie up to 8.3 Å apart, so each k-point near a band edge was put on a line of 12 across the zone, at right angles to those planes. As a check, the sums were repeated with lines of half as many, and with a Fourier series that is smoother from one line to the next, each time with other random shifts. That changes the given tables of Seebeck coefficients and conductivities by 2% or less, with a coefficient's size taken as at least 86 μV/K and at most 500.", "The undoped values hang on the gap, and the coefficient above all on the assumption that electrons and holes have the same relaxation time. At 900 K they hold only for a perfect crystal, since a real one's defects can outnumber so few carriers. At 300 and 600 K so few carriers cross the gap that they aren't given.", "The highest power factor is sought among the dopings of 10¹⁷ to 10²¹ per cm³ that give the coefficient the carriers' own sign, and leave the Fermi level within 0.5 eV of the gap. At 300 K its coefficient is under 100 μV/K in size, so the carriers' own conduction of heat would leave a poor thermoelectric."]}, "run_times": {"this_property": ["r²SCAN+SOC single point with band energies, 5 runs (20 atoms, 36 k-points): from 98 s (bands at 76 k-points) to 3.3 min (bands at 130 k-points) on 16 vCPUs (Intel Xeon), summing to 13 min.", "r²SCAN+SOC single point with band energies, 5 runs (20 atoms, 36 k-points, bands at 210 k-points): 3.8 to 7.6 min each on 16 vCPUs (Intel Xeon), summing to 28 min.", "BoltzTraP2, band interpolation and Boltzmann transport, 3 runs (20 atoms, 22 bands): from 36 s (1,073 irreducible k-points) to 43 s (1,646 irreducible k-points) on 4 vCPUs, summing to 1.9 min.", "BoltzTraP2, band interpolation and search for valleys (20 atoms, 22 bands, 602 irreducible k-points): 7 s on 4 vCPUs (Intel Xeon).", "Together these used 11 vCPU-hours."]}}